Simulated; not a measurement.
{"formula": "Ba3SrZn8", "space_group": "P3m1", "property": "relaxed structure and formation energy", "method": {"name": "r²SCAN", "program": "dft", "known_error": "On alloys and other crystals with few anions or none in our tests, it missed measured formation enthalpies by 0.05 eV per atom and volumes by 1.5% on average. Its competing phases and elements may have used any of our builds. Put on one zero, their energies agreed within 0.13 meV per atom in nine of ten, but about one magnetic run in fifty ended in another state."}, "notes": ["A learned potential took the relaxation's first steps, and DFT finished it. No distortion of lower symmetry was looked for, except any that an order of spins or orbitals brings, so the crystal may be unstable against one.", "The hull is built from a list of measured and predicted phases of these elements, in the same method. Most of those were relaxed by a learned potential and then loosely by DFT, which in a few left the potential's cell as it was.", "The states at the Fermi level are averaged over about 0.1 eV.", "A label such as Ba1 counts that element's sites, in the structure's order.", "The formation energy is relative to bcc Ba, fcc Sr (ferromagnetic in r²SCAN, unlike the real metal; the moments lower that metal by about 8 meV per Sr atom) and hcp Zn.", "Our list of phases has no other structure of this formula, so none was compared."], "structure": {"cell": {"a": 6.153, "c": 8.914}, "sites": [["Ba", "1a", 0, 0, 0], ["Ba", "1a", 0, 0, 0.4056], ["Ba", "1b", "1/3", "2/3", 0.4966], ["Sr", "1b", "1/3", "2/3", 0.9067], ["Zn", "1c", "2/3", "1/3", 0.4489], ["Zn", "1c", "2/3", "1/3", 0.9497], ["Zn", "3d", 0.5242, 0.4758, 0.1981], ["Zn", "3d", 0.8089, 0.1911, 0.7024]], "relaxed_in": "r²SCAN", "before_relaxation": {"source": "a calculated one from the Alexandria database", "space_group": "P3m1", "cell": {"a": 6.174, "c": 9.114}, "sites": [["Ba", "1a", 0, 0, 0], ["Ba", "1a", 0, 0, 0.4042], ["Ba", "1b", "1/3", "2/3", 0.4989], ["Sr", "1b", "1/3", "2/3", 0.9057], ["Zn", "1c", "2/3", "1/3", 0.4495], ["Zn", "1c", "2/3", "1/3", 0.9499], ["Zn", "3d", 0.5194, 0.4806, 0.1982], ["Zn", "3d", 0.8135, 0.1865, 0.7023]]}}, "values": {"formation_energy_eV_per_atom": -0.181, "energy_above_hull_meV_per_atom": 52, "cohesive_energy_eV_per_atom": 1.82, "band_gap_eV": 0.0, "states_at_fermi_level_per_eV_per_atom": 0.53, "unenhanced_sommerfeld_coefficient_mJ_per_K2_per_mol_of_atoms": 1.25, "density_g_per_cm3": 5.81, "volume_Å3_per_atom": 24.35, "magnetic_order": "none", "dimensions_of_bonding": 3, "is_polar": true, "nearest_neighbours_Å": {"Zn–Zn": 2.63, "Sr–Zn": 3.3, "Ba–Zn": 3.34}, "neighbours": {"Ba1": "12 Zn (3 at 3.34, 6 at 3.56 and 3 at 3.58 Å), 1 Ba at 3.62 Å and 3 Sr at 3.65 Å", "Ba2": "12 Zn (3 at 3.34, 3 at 3.57 and 6 at 3.60 Å) and 4 Ba (1 at 3.62 and 3 at 3.64 Å)", "Ba3": "12 Zn (3 at 3.35, 3 at 3.58 and 6 at 3.59 Å), 3 Ba at 3.64 Å and 1 Sr at 3.66 Å", "Sr": "12 Zn (3 at 3.30, 3 at 3.57 and 6 at 3.58 Å) and 4 Ba (3 at 3.65 and 1 at 3.66 Å)", "Zn1": "6 Zn (3 at 2.70 and 3 at 2.72 Å) and 6 Ba (3 at 3.57 and 3 at 3.58 Å) [icosahedron]", "Zn2": "6 Zn at 2.68 Å, 3 Sr at 3.57 Å and 3 Ba at 3.58 Å [icosahedron]", "Zn3": "4 Zn (2 at 2.63, 1 at 2.68 and 1 at 2.70 Å), 1 Sr at 3.30 Å and 5 Ba (1 at 3.35, 2 at 3.56 and 2 at 3.60 Å) [2 more Zn at 3.52 Å]", "Zn4": "4 Zn (2 at 2.63, 1 at 2.68 and 1 at 2.72 Å), 4 Ba (2 at 3.34 and 2 at 3.59 Å) and 2 Sr at 3.58 Å [2 more Zn at 3.53 Å]"}, "lowest_mixture_of_other_formulas": [{"formula": "Ba2Zn3", "space_group": "Immm", "share_of_atoms": 0.536, "formation_energy_eV_per_atom": -0.215, "structure_is_from": "Alexandria"}, {"formula": "SrZn2", "space_group": "Imma", "share_of_atoms": 0.25, "formation_energy_eV_per_atom": -0.246, "structure_is_from": "the Materials Project"}, {"formula": "BaZn5", "space_group": "Cmcm", "share_of_atoms": 0.214, "formation_energy_eV_per_atom": -0.26, "structure_is_from": "the Materials Project"}], "energy_above_that_mixture_meV_per_atom": 52}, "notes_on_the_results": {"notes": ["No lower state came from starting with parallel spins."]}, "run_times": {"relaxation_and_ground_state": ["The learned potential PET-MAD, first guess at the structure, which DFT may not use (12 atoms): 12 s on 4 vCPUs (AMD EPYC).", "r²SCAN single point, 5 runs (12 atoms): from 18 s (144 k-points, light settings) to 55 s (144 k-points, spin-polarised, light settings) on 4 vCPUs, summing to 2.9 min.", "r²SCAN relaxation (12 atoms, 144 k-points, 5 steps): 13 s on 16 vCPUs (AMD EPYC).", "r²SCAN single point with band energies (12 atoms, 240 k-points, bands at 117 k-points): 13 s on 16 vCPUs (AMD EPYC).", "Together these used 19 vCPU-minutes."]}}